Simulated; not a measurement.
{"formula": "CaLaB12", "space_group": "P4/mmm", "property": "electric field gradients and quadrupole couplings", "method": {"name": "r²SCAN", "program": "dft", "known_error": "In our tests on 74 crystals, 83 quadrupole couplings of various elements lay typically 10% from the measured ones, and within 25% four times in five, though small ones can be far off."}, "notes": ["The gradients are for atoms at rest. Vzz is the tensor's principal value of largest size. A coupling is the size of eQVzz/h, for the isotope's tabulated quadrupole moment Q (Stone, IAEA, INDC(NDS)-0833, 2021). A site's number counts its element's sites in the structure's order."], "caution": "Some of these results are doubtful; see the notes after them.", "structure": {"cell": {"a": 4.143, "c": 8.29}, "sites": [["Ca", "1a", 0, 0, 0], ["La", "1b", 0, 0, 0.5], ["B", "2h", 0.5, 0.5, 0.1], ["B", "2h", 0.5, 0.5, 0.3991], ["B", "8t", 0.2008, 0.5, 0.2488]], "relaxed_in": "r²SCAN", "starting_structure": "a calculated one, made by putting other elements into a structure from the Materials Project or the Crystallography Open Database and relaxing it with the learned potential PET-OMat"}, "values": {"sites": {"Ca": {"Vzz_1e21_V_per_m2": 0.01}, "La": {"Vzz_1e21_V_per_m2": 0.29, "asymmetry": 0.0, "isotope": "139La", "quadrupole_coupling_size_MHz": 1.45, "highest_NQR_line_MHz": 0.31}, "B1": {"Vzz_1e21_V_per_m2": -1.24, "asymmetry": 0.0, "Vzz_axis": "along c (towards a neighbouring B)", "isotope": "11B", "quadrupole_coupling_size_MHz": 1.22, "highest_NQR_line_MHz": 0.61}, "B2": {"Vzz_1e21_V_per_m2": -0.99, "asymmetry": 0.0, "Vzz_axis": "along c (towards a neighbouring B)", "isotope": "11B", "quadrupole_coupling_size_MHz": 0.973, "highest_NQR_line_MHz": 0.487}, "B3": {"Vzz_1e21_V_per_m2": -1.13, "asymmetry": 0.0, "Vzz_axis": "at right angles to c (towards a neighbouring B)", "isotope": "11B", "quadrupole_coupling_size_MHz": 1.11, "highest_NQR_line_MHz": 0.554}}}, "ground_state": {"method": "r²SCAN", "program": "dft", "energy_above_hull_meV_per_atom": 1, "magnetic_order": "none"}, "notes_on_the_results": {"notes": ["By Löwdin's projections, B1's p orbital along the axis of Vzz holds 0.94 electrons, and the two across it 0.78 each on average; B2's p orbital along the axis of Vzz holds 0.91 electrons, and the two across it 0.79 each on average; B3's p orbital along the axis of Vzz holds 0.92 electrons, and the two across it 0.78 each on average. These counts move charge from anions to cations, so they compare only between sites with like neighbours, and to about 0.03 electron. In our tests an imbalance of under 0.2 electron followed the gradient poorly.", "At Ca and La, a coarser mesh of k-points may change the gradient by up to a quarter, or by 0.04 × 10²¹ V/m² where it is small.", "At Ca the asymmetry comes out as 0.00, and 43Ca's coupling and highest NQR line as 0.012 and 0.003 MHz. Only Vzz is given as a value, and it shows only that the gradient is near zero, since in a metal so small a one may be mostly the k-mesh's noise."]}, "run_times": {"this_property": ["r²SCAN single point with electric field gradients (14 atoms, 1,280 k-points): 6 s on 16 vCPUs (AMD EPYC).", "r²SCAN single point with electric field gradients (14 atoms, 576 k-points): 10 s on 4 vCPUs (AMD EPYC).", "r²SCAN single point (14 atoms, 576 k-points): 10 s on 4 vCPUs (AMD EPYC).", "Together these used 2.9 vCPU-minutes."]}}